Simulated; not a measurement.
{"formula": "C20H14Br4N6O6", "space_group": "P-1", "property": "band gap", "method": {"name": "HSE06, without phonons or spin–orbit coupling, but for the values that name the coupling", "program": "dft", "known_error": ""}, "notes": ["Coordinates of k are in the reciprocal axes of the conventional cell."], "values": {"band_gap_eV": 2.98, "gap_type": "indirect, but nearly direct", "valence_top_at": "zone-boundary point k = (−0.5, 0.5, 0.5)", "conduction_bottom_at": "zone-boundary point k = (0, 0.5, 0)", "least_direct_gap_eV": 3.01, "least_direct_gap_at": "zone-boundary point k = (−0.5, 0.5, 0.5)", "band_gap_with_spin_orbit_eV": 2.98}, "structure": {"cell": {"a": 8.411, "b": 8.569, "c": 9.634, "alpha": 93.13, "beta": 112.79, "gamma": 114.37}, "sites": [["C", "2i", 0.0419, 0.1296, 0.419], ["C", "2i", 0.0813, 0.2647, 0.3262], ["C", "2i", 0.0843, 0.8886, 0.5159], ["C", "2i", 0.1262, 0.0177, 0.4351], ["C", "2i", 0.1311, 0.3425, 0.9349], ["C", "2i", 0.1884, 0.4509, 0.8432], ["C", "2i", 0.2056, 0.225, 0.9739], ["C", "2i", 0.3162, 0.4353, 0.7921], ["C", "2i", 0.3348, 0.2202, 0.9191], ["C", "2i", 0.4231, 0.1025, 0.9616], ["H", "2i", 0.0314, 0.3493, 0.9769], ["H", "2i", 0.1359, 0.5463, 0.8125], ["H", "2i", 0.1652, 0.1383, 0.0454], ["H", "2i", 0.2743, 0.5001, 0.3403], ["H", "2i", 0.3401, 0.7474, 0.2949], ["H", "2i", 0.3642, 0.5168, 0.7194], ["H", "2i", 0.4306, 0.6579, 0.2247], ["O", "2i", 0.0329, 0.7669, 0.8095], ["O", "2i", 0.2454, 0.4106, 0.4075], ["O", "2i", 0.3202, 0.6328, 0.2515], ["N", "2i", 0.3882, 0.3228, 0.8282], ["N", "2i", 0.4292, 0.0464, 0.09], ["N", "2i", 0.4933, 0.0587, 0.8709], ["Br", "2i", 0.1886, 0.73, 0.5336], ["Br", "2i", 0.2921, 0.0453, 0.3411]], "relaxed_in": "r²SCAN+rVV10", "starting_structure": "a measured one from the Crystallography Open Database"}, "ground_state": {"method": "r²SCAN+rVV10", "program": "dft", "energy_above_hull_meV_per_atom": 332, "band_gap_eV": 1.8, "magnetic_order": "none"}, "notes_on_the_results": {"notes": ["Spin–orbit coupling doesn't change the gap in r²SCAN on this structure, and so is taken not to change HSE06's.", "The remaining notes are on the crystal's structure and ground state.", "Its volume ends 6% smaller than in the measured structure from which it began. The calculation leaves out thermal and zero-point expansion."]}, "run_times": {"this_property": ["HSE06 single point with band energies (50 atoms, 3×3×3 k-mesh, bands at 8 k-points): 40 s on 32 vCPUs (Intel Xeon).", "r²SCAN single point, 2 runs (50 atoms): 11 s (3×3×3 k-mesh) and 29 s (80 k-points) on 16 vCPUs (Intel Xeon).", "r²SCAN single point with band energies, 2 runs (50 atoms, 3×3×3 k-mesh): 28 s (bands at 97 k-points) and 33 s (bands at 66 k-points) on 16 vCPUs.", "r²SCAN+SOC single point with band energies (50 atoms, 3×3×3 k-mesh, with a search for the band edges over many further k-points): 40 s on 16 vCPUs (Intel Xeon).", "Together these used 59 vCPU-minutes.", "Of these, the runs added for a study of the band edges with spin–orbit coupling (methods run: r²SCAN, r²SCAN+SOC) used 38 vCPU-minutes.", "A calculation may also rest on runs that weren't added for it."]}}